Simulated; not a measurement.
{"formula": "CdSn2Br6", "space_group": "R-3m", "property": "relaxed structure and formation energy", "method": {"name": "r²SCAN+rVV10", "program": "dft", "known_error": "On layered crystals in our tests, it missed measured formation enthalpies by 0.08 eV per atom and volumes by 1.9% on average. Its competing phases and elements may have used any of our builds. Put on one zero, their energies agreed within 0.13 meV per atom in nine of ten, but about one magnetic run in fifty ended in another state."}, "notes": ["A learned potential took the relaxation's first steps, and DFT finished it. No distortion of lower symmetry was looked for, except any that an order of spins or orbitals brings, so the crystal may be unstable against one.", "The values with spin–orbit coupling rest on a further run, with no atom moved. All the others leave it out.", "The hull is built from a list of measured and predicted phases of these elements, in the same method. Most of those were relaxed by a learned potential and then loosely by DFT, which in a few left the potential's cell as it was.", "A label such as Br1 counts that element's sites, in the structure's order.", "Through its 6 Br, Cd shares edges with 6 Cd. Through its 6 Br, Sn shares edges with 6 Sn.", "The formation energy is relative to hcp Cd, grey Sn and solid Br₂.", "The gap of a halide in r²SCAN+rVV10 is typically 25 to 35% too narrow, by our tests."], "values": {"formation_energy_eV_per_atom": -0.857, "energy_above_hull_meV_per_atom": 48, "cohesive_energy_eV_per_atom": 2.76, "band_gap_eV": 2.31, "gap_is_direct": false, "least_direct_gap_eV": 2.33, "density_g_per_cm3": 4.8, "volume_Å3_per_atom": 31.88, "magnetic_order": "none", "formation_energy_with_spin_orbit_eV_per_atom": -0.847, "band_gap_with_spin_orbit_eV": 2.27, "least_direct_gap_with_spin_orbit_eV": 2.27, "dimensions_of_bonding": 2, "is_polar": false, "nearest_neighbours_Å": {"Cd–Br": 2.82, "Sn–Br": 2.98}, "neighbours": {"Cd": "6 Br at 2.82 Å [CdBr₆ octahedron, angles 85 to 95°]", "Sn": "6 Br at 2.98 Å [SnBr₆ octahedron]", "Br1": "3 Sn at 2.98 Å", "Br2": "3 Sn at 2.98 Å", "Br3": "3 Cd at 2.82 Å"}, "lowest_mixture_of_other_formulas": [{"formula": "SnBr2", "space_group": "Pnma", "share_of_atoms": 0.667, "formation_energy_eV_per_atom": -0.832, "structure_is_from": "the Materials Project"}, {"formula": "CdBr2", "space_group": "P6_3mc", "share_of_atoms": 0.333, "formation_energy_eV_per_atom": -1.048, "structure_is_from": "the Materials Project"}], "energy_above_that_mixture_meV_per_atom": 48}, "structure": {"cell": {"a": 4.16, "c": 57.436}, "sites": [["Cd", "3a", 0, 0, 0], ["Sn", "6c", 0, 0, 0.443], ["Br", "6c", 0, 0, 0.0791], ["Br", "6c", 0, 0, 0.1931], ["Br", "6c", 0, 0, 0.3076]], "relaxed_in": "r²SCAN+rVV10", "before_relaxation": {"source": "a calculated one, made by putting other elements into a structure from the Materials Project or the Crystallography Open Database and relaxing it with the learned potential PET-OMat", "space_group": "R-3m", "cell": {"a": 4.273, "c": 62.831}, "sites": [["Cd", "3a", 0, 0, 0], ["Sn", "6c", 0, 0, 0.4441], ["Br", "6c", 0, 0, 0.0834], ["Br", "6c", 0, 0, 0.1951], ["Br", "6c", 0, 0, 0.3099]]}}, "notes_on_the_results": {"notes": ["The strongest bonds, judged by their lengths, form layers, and the shortest contact between those is Br–Br at 3.87 Å.", "Another structure of this formula, one from Alexandria in space group C2/m, lies 37 meV per atom below the crystal. That structure has a formation energy of −0.893 eV per atom and 30.2 Å³ per atom, and is listed with 9 atoms in its primitive cell. On its own mesh of k-points, that structure's gap is 2.8 eV in r²SCAN+rVV10.", "No moments survive from a start with parallel spins.", "The band gap is indirect, from a point near k = (0.03, 0.07, 0.17) to Γ. At their nearest, the two edges' k-points lie 0.15 Å⁻¹ apart. The least direct gap lies at Γ. Here k is in the reciprocal axes of the conventional cell."]}, "run_times": {"relaxation_and_ground_state": ["r²SCAN+rVV10 single point, 2 runs (9 atoms): 4 s (25 k-points) and 10 s (49 k-points, spin-polarised) on 4 vCPUs.", "r²SCAN+rVV10 relaxation, 2 runs (9 atoms): 8 s (169 k-points, 2 steps) and 15 s (49 k-points, 6 steps) on 4 vCPUs (AMD EPYC).", "r²SCAN+rVV10 single point with band energies, 3 runs (9 atoms, 49 k-points): from 5 s (bands at 14 k-points) to 22 s (bands at 29 k-points) on 4 vCPUs (Intel Xeon), summing to 33 s.", "r²SCAN+rVV10+SOC single point with band energies (9 atoms, 25 k-points, bands at 9 k-points): 18 s on 4 vCPUs (Intel Xeon 6975P-C).", "Together these used 5.9 vCPU-minutes."]}}